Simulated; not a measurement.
{"material": "amorphous Ge₂₃As₂₀In₆S₅₁", "nominal_atomic_percent": {"As": 20.0, "Ge": 23.0, "In": 6.0, "S": 51.0}, "how_its_cells_were_made": "A learned potential (a NEP) cooled 6 melts of about 100 atoms (starting temperature 1200 K) at 0.7 K/ps, under 0.3 GPa, and another, PET-MAD, annealed them. VASP, in r²SCAN+rVV10 without spin, then relaxed each glass's atoms and volume at 0 K. The melts were cooled under a load, which was chosen to bring six trial glasses near their measured densities. So fast a quench leaves more disorder than a real glass has, and the composition may really crystallise or unmix.", "cell": "Number 2 of 6. One cell's values scatter about the glass's.", "atoms_in_the_cell": {"As": 20, "Ge": 23, "In": 6, "S": 51}, "structure": {"method": "A learned potential's quench, last relaxed in r²SCAN+rVV10 by our DFT code.", "cubic_cell_side_angstrom": 13.635, "positions_angstrom": {"As": [[13.36, 4.6, 3.52], [5.14, 2.62, 11.34], [5.87, 1.23, 9.39], [12.11, 3.5, 1.65], [7.23, 3.76, 1.34], [0.18, 2.61, 12.39], [9.28, 11.93, 3.22], [8.3, 2.47, 13.11], [6.31, 1.01, 12.88], [7.06, 13.26, 10.91], [3.58, 0.85, 0.36], [8.33, 11.54, 5.5], [7.36, 3.79, 11.29], [6.12, 10.0, 0.1], [5.37, 10.33, 11.41], [12.68, 2.64, 4.97], [8.07, 2.37, 9.28], [2.7, 12.4, 13.04], [9.38, 11.18, 13.05], [9.52, 9.22, 1.06]], "Ge": [[6.71, 13.4, 5.16], [3.82, 6.75, 3.99], [8.52, 5.48, 7.51], [1.57, 2.21, 0.85], [12.35, 0.2, 9.06], [4.03, 11.0, 0.91], [2.28, 9.98, 5.86], [1.47, 0.63, 6.77], [2.63, 8.39, 8.64], [11.59, 8.19, 0.19], [1.86, 4.12, 2.41], [11.21, 6.64, 8.62], [3.72, 5.15, 7.21], [10.05, 4.63, 4.18], [4.21, 0.13, 2.66], [0.43, 9.77, 0.77], [3.6, 8.74, 12.03], [4.26, 5.95, 0.72], [12.02, 12.54, 5.67], [8.58, 8.7, 9.7], [5.81, 3.01, 5.86], [3.85, 1.17, 6.08], [8.41, 7.0, 3.05]], "In": [[0.77, 6.27, 11.54], [12.69, 13.08, 0.3], [13.46, 3.54, 8.98], [8.97, 6.01, 12.03], [6.17, 8.72, 6.85], [10.72, 10.85, 8.34]], "S": [[2.21, 8.17, 4.18], [12.79, 9.75, 12.59], [9.01, 0.61, 10.32], [10.21, 7.01, 6.72], [7.18, 7.26, 8.67], [0.69, 2.87, 6.6], [3.5, 6.46, 9.17], [13.33, 6.03, 8.72], [2.72, 9.08, 0.56], [8.09, 8.36, 11.81], [4.57, 6.73, 12.27], [5.18, 6.6, 5.78], [4.78, 12.72, 6.03], [8.0, 5.79, 0.8], [4.09, 9.85, 7.7], [4.15, 12.24, 11.28], [0.26, 0.38, 11.99], [1.59, 3.33, 10.78], [1.89, 9.12, 10.66], [2.05, 5.87, 0.99], [10.26, 13.0, 0.39], [11.66, 10.42, 6.13], [3.47, 4.5, 3.92], [7.95, 5.11, 4.54], [5.62, 4.01, 8.0], [10.23, 2.88, 2.74], [10.9, 8.6, 9.77], [8.23, 10.62, 8.71], [0.95, 0.01, 8.83], [0.54, 11.7, 1.77], [7.4, 11.81, 0.43], [0.5, 13.03, 5.15], [10.94, 13.29, 3.86], [10.55, 10.07, 2.88], [11.14, 0.28, 7.17], [7.55, 1.49, 6.3], [11.65, 2.17, 9.83], [5.22, 7.22, 2.28], [9.9, 5.18, 9.65], [13.16, 8.06, 1.82], [2.87, 1.31, 3.94], [11.16, 3.94, 6.02], [10.72, 6.48, 3.22], [5.02, 3.87, 0.55], [7.11, 9.78, 4.85], [6.36, 0.62, 3.05], [3.96, 11.54, 3.04], [13.28, 1.43, 1.92], [0.89, 8.85, 7.41], [11.42, 6.27, 12.74], [11.79, 12.04, 10.19]]}}, "density": {"method": "The volume that VASP's r²SCAN+rVV10 gave after the learned potential's quench.", "known_error": "It was about 4% under the measured density in 32 chalcogenide glasses and films.", "g_per_cm3": 3.6}, "thermal_conductivity": {"method": "Calculated by the harmonic theory of Allen and Feldman, in r²SCAN+rVV10 without spin, by our plane-wave PAW DFT code. That relaxed the cell's atoms again at its volume, to 0.003 eV/Å, and found its force constants by perturbation theory, at 300 eV and Γ. They were interpolated to 4×4×4 wavevectors, with the long-ranged forces of the Born charges. A mode's diffusivity sums its couplings to the others by the heat flux, and we gave that sum's delta function a Gaussian's standard deviation of 0.56 meV, which is four spacings of the lower half of the modes. The modes have Bose–Einstein statistics, and the structure is frozen at every temperature. Anharmonicity, the long free paths of sound waves, any electrons' heat and a film's interfaces are left out.", "known_error": "It usually reads low, and it failed its check on changes. For about 35 chalcogenide glasses and films at room temperature, it gave a median of about 0.75 of the measured value, and 0.6 to 1.15 for eight in ten. Most bulk selenides read about 0.7, as did Ge₂Sb₂Te₅, the best-measured film, while one laboratory's films and two Te-rich glasses mostly read high. It followed the changes among bulk Ge–Ga–Se glasses, but among like tellurides it did worse than assuming none. Other temperatures are unchecked, and many such glasses soften or crystallise below 600 K.", "at_300_k_w_per_m_k": 0.196, "along_x_y_and_z_at_300_k_w_per_m_k": [0.203, 0.182, 0.202], "by_temperature_w_per_m_k": {"100 K": 0.162, "150 K": 0.179, "200 K": 0.188, "250 K": 0.193, "300 K": 0.196, "400 K": 0.199, "500 K": 0.201, "600 K": 0.201}}, "dielectric_response": {"method": "Perturbation theory in r²SCAN+rVV10 by our DFT code, on one shifted k-point, with the ions' part from the harmonic modes at Γ. One soft mode can dominate that part in a cell.", "known_error": "These weren't checked against measurements, and defect levels in a quenched cell's gap can inflate them. In 99 chalcogenide cells the electronic constant was a median 6% above that of a method in VASP, and the static one 9%.", "electronic_dielectric_constant": 7.22, "static_dielectric_constant": 12.3, "mean_born_charges_e": {"As": 0.71, "Ge": 2.45, "In": 2.97, "S": -1.73}}, "run_times": ["r²SCAN+rVV10 relaxation, perturbation theory with a field and Allen–Feldman sums in our DFT code (100 atoms): 557 s on 16 vCPUs (AMD EPYC)."]}